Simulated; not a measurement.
{"formula": "Na3Mg2H7", "space_group": "I4/mmm", "property": "Bader charges", "method": {"name": "r²SCAN, with Bader's analysis of the density", "program": "our DFT code", "known_error": "In our tests on over 100 crystals, our DFT code's and VASP's mean charges of an element differed by 0.01 e in the median, and by about 0.3 e at most, in perchlorates, where our DFT code's match a calculation with all the electrons."}, "notes": ["A Bader charge is not an oxidation state: in a salt it's usually smaller, and in an alloy it also counts how the atoms share the space.", "Our own script averages the atoms' charges, and gives any maximum of the density on a bond between two like atoms of a non-metal or metalloid to those atoms.", "The remaining notes are on the crystal's structure and ground state.", "The gap in r²SCAN is typically 20 to 30% too narrow, by our tests."], "structure": {"cell": {"a": 3.801, "c": 19.632}, "sites": [["Na", "2a", 0, 0, 0], ["Na", "4e", 0, 0, 0.1874], ["Mg", "4e", 0, 0, 0.4013], ["H", "2b", 0, 0, 0.5], ["H", "4e", 0, 0, 0.3016], ["H", "8g", 0, 0.5, 0.0972]], "relaxed_in": "r²SCAN", "starting_structure": "a calculated one, made by putting other elements into a structure from the Materials Project or the Crystallography Open Database and relaxing it with the learned potential PET-OMat"}, "values": {"mean_charges_e": {"Na": 0.87, "Mg": 1.66, "H": -0.84}, "mean_basin_volumes_Å3": {"Na": 9.8, "Mg": 5.6, "H": 14.5}}, "ground_state": {"method": "r²SCAN", "program": "our DFT code", "energy_above_hull_meV_per_atom": 16, "magnetic_order": "none"}, "run_times": {"this_property": ["Our DFT code, r²SCAN single point with Bader charges (12 atoms, 256 k-points): 11 s on 4 vCPUs (Intel Xeon)."]}}